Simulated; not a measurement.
{"formula": "NaCdVCl6", "space_group": "P-31c", "property": "relaxed structure and formation energy", "method": {"name": "r²SCAN+U+rVV10 (U = 1 eV on V)", "program": "dft", "known_error": "On oxides and halides with a U in our tests, it missed measured formation enthalpies by 0.03 eV per atom and volumes by 2% on average. Its competing phases and elements may have used any of our builds. Put on one zero, their energies agreed within 0.13 meV per atom in nine of ten, but about one magnetic run in fifty ended in another state."}, "notes": ["A learned potential took the relaxation's first steps, and DFT finished it. No distortion of lower symmetry was looked for, except any that an order of spins or orbitals brings, so the crystal may be unstable against one.", "The hull is built from a list of measured and predicted phases of these elements, in the same method. Most of those were relaxed by a learned potential and then loosely by DFT, which in a few left the potential's cell as it was.", "The energies of the metals with a U, and of O₂, F₂ and Cl₂, each have a shift that is fitted to measured formation enthalpies.", "The formation energy is relative to bcc Na, hcp Cd, V's fitted energy and Cl₂'s fitted energy.", "Our list of phases has no other structure of this formula, so none was compared.", "Its gap is called direct or indirect in the zone of the magnetic cell, which is twice as large as the crystal's primitive cell and folds its bands.", "In our tests on five chlorides and bromides, the gap in r²SCAN with a U was up to 1.5 eV too narrow.", "r²SCAN+U+rVV10 can choose the wrong magnetic order, or give one to a crystal that really has none."], "caution": "Some of these results are doubtful; see the notes after them.", "values": {"formation_energy_eV_per_atom": -1.575, "energy_above_hull_meV_per_atom": 7, "band_gap_eV": 1.56, "gap_is_direct": false, "least_direct_gap_eV": 1.57, "density_g_per_cm3": 3.11, "volume_Å3_per_atom": 23.71, "magnetic_order": "antiferromagnetic", "kind_of_order_is_decided_in_this_method": false, "net_moment_μB_per_formula_unit": 0.0, "dimensions_of_bonding": 3, "is_polar": false, "nearest_neighbours_Å": {"V–Cl": 2.4, "Cd–Cl": 2.62, "Na–Cl": 2.78}, "neighbours": {"Na": "6 Cl at 2.78 Å [NaCl₆ octahedron]", "Cd": "6 Cl at 2.62 Å [CdCl₆ octahedron, angles 79 to 95°]", "V": "6 Cl at 2.40 Å [VCl₆ octahedron]", "Cl": "1 V at 2.40 Å, 1 Cd at 2.62 Å and 1 Na at 2.78 Å"}, "shortest_distances_of_other_pairs_Å": {"Cd–V": 3.73}, "lowest_mixture_of_other_formulas": [{"formula": "VCl3", "space_group": "P-1", "share_of_atoms": 0.444, "formation_energy_eV_per_atom": -1.498, "structure_is_from": "the Materials Project"}, {"formula": "CdCl2", "space_group": "R-3m", "share_of_atoms": 0.278, "formation_energy_eV_per_atom": -1.354, "structure_is_from": "the Materials Project"}, {"formula": "Na6CdCl8", "space_group": "Fm-3m", "share_of_atoms": 0.278, "formation_energy_eV_per_atom": -1.947, "structure_is_from": "the Materials Project"}], "energy_above_that_mixture_meV_per_atom": 7}, "structure": {"cell": {"a": 6.468, "c": 11.779}, "sites": [["Na", "2b", 0, 0, 0], ["Cd", "2c", "1/3", "2/3", 0.25], ["V", "2d", "2/3", "1/3", 0.25], ["Cl", "12i", 0.0267, 0.3681, 0.6326]], "relaxed_in": "r²SCAN+U+rVV10 (U = 1 eV on V)", "before_relaxation": {"source": "a calculated one from the Alexandria database", "space_group": "P-31c", "cell": {"a": 6.566, "c": 12.253}, "sites": [["Na", "2b", 0, 0, 0], ["Cd", "2c", "1/3", "2/3", 0.25], ["V", "2d", "2/3", "1/3", 0.25], ["Cl", "12i", 0.0306, 0.3752, 0.6363]]}}, "notes_on_the_results": {"notes": ["The lowest orders that were compared lie within 1 meV per magnetic atom of each other, so in this method the crystal would order only below about 10 K, if at all, unless other pairs of spins couple more strongly.", "Through its 6 Cl, Na shares corners with 6 Cd and 6 V. Through its 6 Cl, Cd shares edges with 3 V, and corners with 6 Na. Through its 6 Cl, V shares edges with 3 Cd, and corners with 6 Na.", "The magnetic order is undecided, since the lowest states are too close to rank with confidence.", "The gap depends on the order: in r²SCAN+U+rVV10 and on the same k-points, another state, with a net moment of 2.0 μB per formula unit, has a gap that is 0.19 eV narrower.", "Occupations of the d shells' natural orbitals, out of 1 for each spin, with U = 1 eV on V: V, majority 0.99 × 2, 0.28 × 2, 0.13 and minority 0.23 × 2, 0.09, 0.06 × 2.", "The electrons with a U may settle in several states, and this is the lowest that a search found in this cell."]}, "run_times": {"relaxation_and_ground_state": ["The learned potential PET-OMat, first guess at the structure, which DFT may not use (18 atoms): 7 s on 4 vCPUs (Intel Xeon).", "r²SCAN+U+rVV10 single point, 6 runs (18 atoms): from 13 s (18 k-points, light settings) to 29 s (18 k-points, spin-polarised, light settings) on 4 vCPUs (Intel Xeon), summing to 2.2 min.", "r²SCAN+U+rVV10 single point, 8 runs (spin-polarised): from 12 s (36 atoms, 9 k-points, light settings) to 65 s (36 atoms, 72 k-points) on 16 vCPUs (Intel Xeon), summing to 3.3 min.", "r²SCAN+U+rVV10 search for the lowest filling of the orbitals, 2 runs (spin-polarised, light settings): 58 s (36 atoms, 4 k-points) and 96 s (18 atoms, 12 k-points) on 4 vCPUs (Intel Xeon).", "r²SCAN+U+rVV10 relaxation (18 atoms, 32 k-points, spin-polarised, 6 steps): 30 s on 16 vCPUs (Intel Xeon).", "r²SCAN+U+rVV10 single point with band energies, 3 runs (36 atoms, 72 k-points, spin-polarised): from 89 s (bands at 10 k-points) to 2.1 min (bands at 47 k-points) on 16 vCPUs (Intel Xeon), summing to 5.5 min.", "Together these used 2.8 vCPU-hours."]}}